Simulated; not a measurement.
{"formula": "TaVO5", "space_group": "P2_1/c", "property": "point defect", "of": {"defect": "Ta on V's site", "site": ["V", "4e", 0.3457, 0.2424, 0.9076]}, "method": {"name": "r²SCAN supercell at one k-point, searched from several starting structures in PBEsol, relaxed in VASP, given its energies by single points in our DFT code, corrected for its size, and set against HSE06's band edges", "program": "VASP 6.6.1 for the supercells' structures, with our DFT code for their energies, our DFT code for the band edges and the permittivity, and pydefect 0.10.1 for the correction", "known_error": "This sort of defect wasn't checked systematically, but donors' levels deeper than 0.1 eV were 0.4 eV from measured ones on average, and anion vacancies' 0.6 eV; formation energies were 0.5 eV off for Schottky and Frenkel pairs, nearly all in halides, and a like calculation of neutral oxygen vacancies was 0.8 eV off. All those tests but the oxygen vacancies' had VASP's energies for the supercells, and not our DFT code's. The cells weren't relaxed again in our DFT code, which would usually change the energies only slightly."}, "notes": ["Where Ta has a partly filled d or f shell, its levels are less sure, since r²SCAN misplaces such a shell.", "O₂ is taken as no richer than at 1000 K and 1 bar, and all else is at 0 K.", "An electron that might trap itself beside it wasn't sought. Only the nearest neighbours are listed, so longer bonds may be left out. In such a compound of Ta and V, HSE06's gap may be too wide as well as too narrow, and the levels' depths err with it. The edges' error also passes into the formation energies of charged states, and of those with a shallow or localised carrier.", "The remaining notes are on the crystal's structure and ground state.", "In our tests on thirteen oxides of pentavalent V, the gap in r²SCAN was from 13% narrower than the measured one to 30% wider, and more often wider."], "caution": "Some of these results are doubtful; see the notes after them.", "structure": {"cell": {"a": 13.778, "b": 5.53, "c": 13.901, "beta": 120.34}, "sites": [["Ta", "4e", 0.0587, 0.2472, 0.3578], ["Ta", "4e", 0.4413, 0.7486, 0.7991], ["V", "4e", 0.1544, 0.7406, 0.562], ["V", "4e", 0.3457, 0.2424, 0.9076], ["O", "4e", 0.0054, 0.5197, 0.2604], ["O", "4e", 0.0768, 0.7452, 0.1268], ["O", "4e", 0.1194, 0.5251, 0.9724], ["O", "4e", 0.128, 0.0237, 0.9925], ["O", "4e", 0.2045, 0.248, 0.3654], ["O", "4e", 0.2953, 0.7425, 0.1611], ["O", "4e", 0.3749, 0.522, 0.3669], ["O", "4e", 0.378, 0.0234, 0.3509], ["O", "4e", 0.423, 0.2371, 0.5499], ["O", "4e", 0.4971, 0.0192, 0.757]], "relaxed_in": "r²SCAN", "starting_structure": "a calculated one from the Materials Project"}, "values": {"host_band_gap_eV": 3.6, "stable_charges": null, "transition_levels": null, "formation_energy_with_fermi_level_at_valence_band_top_eV": {"0": 0.69}, "formation_energy_with_fermi_level_in_mid_gap_eV": 0.69, "growth_for_these_energies": {"favours_the_defect": "most", "chemical_potentials_from_elements_at_0_K_eV": {"Ta": -8.12, "V": -6.22}, "in_equilibrium_with": ["solid Ta₉VO₂₅ from the Materials Project"]}, "opposite_growth": {"chemical_potentials_from_elements_at_0_K_eV": {"Ta": -8.41, "V": -5.92}, "in_equilibrium_with": ["solid V₂O₅ from our own calculations"], "adds_to_formation_energy_eV": 0.59}}, "ground_state": {"method": "r²SCAN", "program": "our DFT code", "energy_above_hull_meV_per_atom": 0, "magnetic_order": "none"}, "notes_on_the_results": {"notes": ["Charges from +2 to −2 were calculated, in a supercell of 112 atoms whose images lie 11.1 Å apart. There, at one mean-value k-point, away from Γ, VASP relaxed 18 defect structures with PBEsol, and then, with r²SCAN, the best at each charge that the defect held. A relaxation stops, often at its first step in the second functional, once it is predicted to gain under 4 meV more in the first or 8 meV in the second, and that gain is counted. One that runs out of steps may have up to 50 meV left. The size correction (after Kumagai and Oba) uses a static permittivity of 25 to 44 by axis. Of two sites it is on the one that is lowest at a charge of 0, by 0.00 eV in PBEsol. Its other charges were started only there, and on another site its levels may differ.", "Aligned by the mean electrostatic potential, HSE06's valence-band top lies 0.67 eV below r²SCAN's, and its conduction-band bottom 0.35 eV above r²SCAN's, whose gap is 2.58 eV with the supercell's settings. These values leave out spin–orbit coupling, which hardly changes the ground state's gap. Unless it is said below, a deep level stays put while those edges move, so its depth changes by that edge's shift.", "The formation energies and levels are from single points in our DFT code with r²SCAN, at the same k-point, on the structures that VASP relaxed: the perfect cell's and the defect's at charges of +2 and 0, and also as the trapped hole distorts it. The elements' energies are our DFT code's too, as the chemical potentials are. The structures, the spins, the orbitals that decide which states count and the relaxation that follows a capture are VASP's. So are r²SCAN's own gap and band edges above, and the energy by which the perfect crystal traps a carrier, which therefore compares only roughly with the energies here.", "At a charge of 0, it has 4 O at 1.84 Å, where V had 4 O at 1.69 to 1.72 Å. At a charge of +1 the defect has the localised hole. 64% of its orbital is on one O, with 20% in all on three more O nearby. The first O's 2 bonds to Ta, of 1.91 Å, lengthen by 0.12 Å. Farther out, two O at 2.77 to 2.81 Å move most, by 0.24 Å.", "At a charge of +2 it or the atoms near it can rearrange, but the best such structure that was found misses being stable by 0.19 eV where it comes nearest: it has 5 O at 1.83 to 2.10 Å, where V had 4 O at 1.69 to 1.72 Å, and lies 1.4 Å off the site, and one O atom has moved 1.5 Å off its site, and two O have formed a bond of 1.52 Å.", "The following capture's numbers are only for information, and aren't settled, since the energy of one of its two charges isn't. At a charge of +1 the defect can capture an electron from the conduction-band bottom, which frees 2.98 eV. The atoms then move, by 3.9 amu^½ Å in mass-weighted distance, and give 1.19 eV to phonons, so the emission peaks at 1.79 eV. Of that relaxation, 0.27 eV is the correction for the cell's size, mostly for the ions' polarisation beyond it. The motion and its forces are only those within the cell. By the forces that set off that motion, the phonons' mean energy is 60 meV, and so the Huang–Rhys factor is 20. That makes the band 0.63 eV wide at half its height in the cold, and 0.69 eV at 300 K. The two states' parabolas cross 0.68 eV up, which is the classical barrier to capture without light. Any error in HSE06's gap passes into these energies.", "A hole traps itself beside it by 0.57 eV, and in the perfect crystal by 0.56 eV, both by VASP, so the defect hardly binds it, and the energy and levels at a charge of +1 aren't counted.", "These numbers aren't settled, and are only for information. With the Fermi level at the valence-band top, the formation energy came out at 0.26 eV at a charge of +2 and 0.07 eV at +1. A localised carrier's energy is from an orbital of the distorted cell without it, and moves with its band edge from r²SCAN to HSE06. Counted from the valence-band top, the runs put the level (+1/0) at 0.62 eV.", "With two or more holes, this defect may have a lower structure than the search found, since the atoms around it can then bond or move in more ways than were tried. So the values that this is likeliest to change aren't given, and the others are for the structures that were found."]}, "run_times": {"this_property": ["Our DFT code, HSE06 single point (56 atoms, 8 k-points): 3.6 min on 32 vCPUs (AMD EPYC).", "Our DFT code, r²SCAN single point with band energies (56 atoms, 30 k-points, bands at 4 k-points): 22 s on 16 vCPUs (AMD EPYC).", "Our DFT code, r²SCAN single point with band energies (56 atoms, 30 k-points, bands at 12 k-points): 3.0 min on 4 vCPUs (Intel Xeon).", "Our DFT code, r²SCAN DFPT Γ-point phonons, permittivity and Born charges with their ground state (56 atoms, 16 k-points, further k-points of its own for the field's response): 8.1 min on 16 vCPUs (AMD EPYC).", "pydefect, finite-size charge corrections, 21 runs: 2 to 9 s each on 4 vCPUs, summing to 59 s.", "Our DFT code, r²SCAN single point, 4 runs (112 atoms, 1 k-point): from 56 s to 2.5 min (charged cell) on 4 vCPUs (Intel Xeon), summing to 6.5 min.", "Its runs, timed or not, include those on the perfect crystal, and any on an element, but not those behind its hull of competing phases."]}}